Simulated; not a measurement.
{"formula": "Cr8Ir", "space_group": "I4/mmm", "property": "magnetic moments under pressure", "method": {"name": "r²SCAN, from cells of slightly less and more volume with the shape and atoms relaxed, at 0 K", "program": "dft", "known_error": "In our tests of r²SCAN on three strongly magnetic metals, the net moment's fall with pressure was within 12% of the measured one in two of them, but three times too small in YFe₂, and in 29 crystals whose d ln m/d ln V was 1 or more, another meta-GGA found no magnetic order in half, and typically differed by a factor of two in the rest."}, "notes": ["r²SCAN can give V, Cr or Mn moments that are too large, or that the real metal lacks, and may then make it far too soft. In one test, on ten metals in which a third or more of the atoms were of those elements and had at least 1 μB, three bulk moduli were 24 to 43% below the measured ones, and the rest within 18%.", "The values leave out spin–orbit coupling.", "The remaining notes are on the crystal's structure and ground state.", "r²SCAN puts the magnetic metals Cr, Fe and Co too low in energy beside many of their compounds, so one that has been made can seem unstable, most of all where that element is among its competing phases.", "r²SCAN can give a metal moments that are too large, or that the real one lacks, and can choose the wrong order.", "r²SCAN's large moments on Cr made several metals' volumes over 5% too large in our tests."], "caution": "Some of these results are doubtful; see the notes after them.", "values": {"log_moment_slope_with_log_volume": 1.75, "hydrostatic_bulk_modulus_GPa": 121}, "structure": {"cell": {"a": 8.928, "c": 2.976}, "sites": [["Cr", "8h", 0.3298, 0.3298, 0], ["Cr", "8i", 0.332, 0, 0], ["Ir", "2a", 0, 0, 0]], "relaxed_in": "r²SCAN", "starting_structure": "a calculated one from the Alexandria database"}, "ground_state": {"method": "r²SCAN", "program": "dft", "energy_above_hull_meV_per_atom": 61, "magnetic_order": "antiferromagnetic"}, "notes_on_the_results": {"notes": ["With 2% less and more volume (steps of 0.02 in ln V), and the shape and atoms relaxed, in the same magnetic order, the pressure changes by +2.56 and −2.28 GPa, which is a bulk modulus of 121 GPa. Each 1% of volume changes a by 0.34% and c by 0.31%.", "The integral of the spin density's size, which is 2.46 μB per atom, changes by −3.53% when squeezed and by +3.46% when stretched, so d ln m/d ln V is 1.75.", "Its elastic constants didn't settle whether the structure is mechanically stable, and these results are for it with its symmetry kept."]}, "run_times": {"this_property": ["r²SCAN relaxation in a fixed cell, 5 runs (18 atoms, 352 k-points, spin-polarised): from 30 s to 61 s (both of those: 3 steps) on 16 vCPUs (Intel Xeon), summing to 3.4 min."]}}